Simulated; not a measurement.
{"material": "amorphous SiO₂/largely crystalline HfO₂ with an oxide layer of 50% Ce and 50% Sr", "family": "dipole layers between amorphous silica and largely crystalline hafnia", "design": {"dopant": "Sr", "codopant": "Ce", "share": 50}, "added_cations_1e14_per_cm2": {"Ce": 3.63, "Sr": 3.63}, "method": "Learned potentials made this structure. NEP89 quenched the two films, and PET-MAD relaxed them, and then, with every mass set to 25 u, melted the middle of the stack at 5000 K, held it at 3200 K for 4.5 ps, cooled it to 1400 K in 9 ps and then to 100 K, and relaxed it. r²SCAN at 500 eV (PAW, Γ point, dipole correction) then relaxed it for up to 12 steps, towards 0.12 eV/Å. Atoms tagged 0 stayed where the potentials put them, and those tagged 2 moved as one body. The undoped stacks' and crystalline oxides' values were calculated beforehand in the DFT code, with the same PAW files. A threshold shift is the vacuum step of a blank, which is the same stack with a layer of HfO₂, less this stack's.", "check_against_measurements": "This method missed its check: for six elements, differences between mean shifts were 0.32 V off, where 0.25 was allowed and predicting no change gives 0.44. That supports a large change's direction, and not its size. The other quantities are unchecked. No measured shift was compared for Ce. Measured with Sr alone, in other stacks: the most negative of five caps of unknown dose (Kirsch et al., Applied Physics Letters, 2008), whose shifts were 0.25 to 0.6 V in size (Sivasubramani et al., VLSI Symposium 2007).", "limits": "There is no silicon channel, gate metal or fixed charge, and the layer was put at the interface by hand. The potentials have no explicit long-range electrostatics. PET-MAD's energies favour large dipoles more than r²SCAN's do, so it probably exaggerates differences between layers. The slab's free faces can set its gap. The melt's height is fixed by an assumed volume for each oxide, which the added thickness mostly repeats.", "note": "This is one small glass. Its step scatters from glass to glass by 0.6 to 1.2 V, depending on the layer, so only the mean of many is a prediction. A state's shares are as the DFT code divides it among the atoms, and another division would give other shares.", "zero_of_the_shifts": "The blank only adds HfO₂ to HfO₂, which should shift nothing, yet its vacuum step lies 0.26 ± 0.05 V from that of the stack with no layer, for an unknown cause. So the zero of these shifts is unsure by about that much, and those from the blank were mostly more negative than the measured ones.", "threshold_shift_of_all_cells_V": {"mean": -0.709, "standard_error": 0.071, "cells": 123, "mean_from_the_stack_with_no_layer": -0.44}, "r2SCAN": {"vacuum_step_hafnia_less_silica_eV": -1.045, "slab_gap_eV": 1.314, "highest_filled_state_shares": {"O": 0.95, "Si": 0.0, "Hf": 0.03, "Ce": 0.01, "Sr": 0.01}, "lowest_empty_state_shares": {"O": 0.04, "Si": 0.0, "Hf": 0.0, "Ce": 0.95, "Sr": 0.0}, "threshold_shift_V": -0.377, "largest_force_left_eV_per_angstrom": 0.089, "dopants": {"Ce": {"effective_coordination_number": 5.07, "oxygen_bond_angstrom": 2.216, "share_of_its_oxygens_on_Si": 0.1, "share_of_its_oxygens_on_Hf": 0.9}, "Sr": {"effective_coordination_number": 5.6, "oxygen_bond_angstrom": 2.555, "share_of_its_oxygens_on_Si": 0.5, "share_of_its_oxygens_on_Hf": 0.55}}, "Si_O_Si_bridges": 42, "oxygens_on_one_Si": 12, "O_O_bonds": 0}, "structure_from_the_learned_potentials": {"cell_angstrom": [10.5, 10.5, 29.0], "elements": "O O Si O O O O O O Si Si O Si Si Si O O O Si O O O Si O O O Si Si O O Si O O O Si O Si O O Si O O O O O Si O Si O Si Si O O Si Si Si O O O O O Si O O O O Si Si O O O O Hf Hf O Hf O O Hf O Hf O O Hf Hf O Hf O Hf O O O O O O Hf O O O O O Hf O Hf O O Hf Hf O O Hf O O O O O O O O O Hf O O O O Hf O O Hf Hf Hf O O Hf O Hf Hf O O O O O Hf O Ce O Sr O O O Ce Ce O Ce O O Sr Sr O O Sr O O O", "tags": "10000100011111010100010000011110100100011101110110011100100100010010101011121212111122212122221111112211112121212221212212112212111122222222112211111111111111111111", "positions_angstrom": [[5.059, 4.058, 10.066], [2.27, 1.735, 8.319], [4.449, 5.534, 6.121], [8.019, 7.15, 5.129], [8.524, 3.012, 6.353], [10.014, 5.381, 10.297], [5.318, 6.712, 5.38], [0.569, 9.319, 8.569], [6.514, 10.289, 7.619], [2.982, 0.81, 9.463], [2.407, 6.888, 12.404], [6.028, 8.68, 9.824], [10.078, 1.875, 13.62], [2.46, 1.441, 12.314], [6.81, 8.898, 8.436], [8.498, 4.371, 15.648], [5.598, 1.404, 5.756], [8.334, 9.138, 9.07], [6.651, 0.181, 6.021], [6.735, 7.722, 7.326], [9.37, 0.597, 7.772], [3.601, 2.626, 12.03], [8.494, 4.187, 7.466], [1.124, 5.967, 8.244], [9.398, 8.479, 6.82], [2.342, 7.92, 7.098], [1.857, 1.486, 6.731], [10.216, 3.732, 10.005], [4.426, 1.404, 9.866], [3.685, 6.019, 12.856], [8.461, 4.588, 14.021], [7.057, 4.287, 8.166], [8.797, 8.89, 14.217], [2.818, 5.676, 6.027], [5.484, 4.293, 8.511], [10.098, 1.501, 15.232], [4.62, 2.615, 6.254], [8.17, 0.663, 5.584], [8.886, 5.684, 7.05], [6.214, 8.702, 11.474], [2.748, 8.468, 12.241], [9.142, 5.989, 13.681], [1.88, 10.378, 6.499], [5.038, 9.638, 12.048], [9.693, 2.575, 10.896], [1.09, 5.58, 9.842], [4.791, 5.529, 7.716], [4.833, 2.62, 10.894], [6.842, 4.533, 13.628], [1.972, 9.331, 7.732], [1.638, 6.504, 6.778], [6.19, 2.242, 11.617], [9.195, 0.703, 12.874], [8.098, 10.074, 13.386], [9.27, 1.555, 6.449], [6.573, 7.714, 5.707], [1.899, 6.478, 10.895], [0.367, 1.914, 6.172], [4.869, 4.063, 5.521], [7.588, 9.532, 11.878], [4.868, 2.918, 7.855], [9.285, 6.987, 6.167], [3.149, 9.836, 8.724], [6.206, 7.265, 12.156], [9.59, 3.572, 8.494], [6.321, 9.27, 5.234], [3.817, 9.336, 13.095], [9.541, 9.507, 8.076], [2.122, 0.786, 10.845], [3.066, 2.214, 5.934], [1.376, 3.958, 9.907], [0.346, 6.641, 5.776], [4.999, 7.081, 19.326], [8.15, 4.797, 19.72], [3.318, 5.814, 20.228], [3.111, 0.796, 22.334], [6.678, 3.301, 19.909], [8.361, 9.888, 21.855], [4.926, 10.32, 19.542], [6.61, 7.483, 23.869], [10.453, 10.468, 16.678], [6.711, 6.798, 15.16], [6.239, 8.66, 19.666], [10.177, 7.456, 14.588], [10.11, 6.044, 22.345], [3.107, 4.67, 23.819], [8.364, 3.379, 23.442], [1.179, 10.099, 18.337], [4.862, 8.631, 23.44], [6.498, 5.899, 20.275], [1.362, 7.16, 22.053], [4.859, 1.915, 22.049], [4.861, 7.162, 22.051], [3.109, 9.92, 23.802], [10.195, 0.764, 20.269], [6.774, 2.018, 18.186], [4.854, 4.854, 18.331], [1.41, 7.132, 18.754], [3.61, 8.611, 19.516], [1.707, 4.665, 17.462], [10.109, 7.482, 23.868], [3.111, 6.043, 22.346], [5.986, 0.078, 17.822], [1.272, 1.665, 19.392], [6.677, 0.718, 20.231], [0.09, 3.395, 19.216], [6.61, 6.046, 22.342], [4.682, 3.772, 19.959], [10.115, 2.23, 23.862], [9.298, 3.291, 13.484], [8.361, 8.634, 23.44], [8.699, 1.07, 17.81], [8.366, 4.638, 21.862], [1.365, 1.914, 22.043], [1.356, 9.886, 21.855], [5.109, 7.268, 17.406], [6.613, 9.926, 23.812], [5.968, 2.933, 16.586], [4.866, 9.887, 21.856], [10.116, 4.672, 23.82], [1.588, 8.943, 19.844], [3.111, 2.226, 23.869], [4.733, 2.008, 18.859], [2.903, 0.511, 20.199], [4.856, 4.636, 21.863], [4.86, 3.379, 23.444], [10.048, 5.772, 20.067], [6.611, 4.673, 23.814], [9.879, 7.224, 18.189], [5.523, 6.128, 13.664], [1.487, 5.021, 19.46], [2.655, 3.268, 19.685], [8.359, 7.163, 22.051], [10.113, 0.795, 22.336], [6.611, 2.232, 23.865], [1.361, 8.63, 23.44], [6.611, 0.797, 22.337], [3.113, 7.48, 23.871], [10.11, 9.924, 23.81], [8.362, 1.914, 22.049], [10.02, 8.511, 19.883], [8.164, 3.677, 18.028], [1.364, 3.378, 23.441], [1.361, 4.634, 21.86], [3.589, 3.308, 16.872], [1.098, 1.931, 13.035], [6.366, 9.043, 15.973], [1.102, 1.809, 17.366], [3.418, 2.394, 15.268], [1.335, 6.859, 13.64], [10.053, 3.362, 16.979], [6.483, 5.314, 16.631], [8.128, 6.251, 18.249], [8.366, 9.899, 19.48], [0.745, 9.087, 15.578], [10.385, 6.585, 16.349], [2.807, 7.107, 16.093], [7.997, 1.149, 10.516], [4.606, 5.187, 15.433], [6.923, 0.213, 14.25], [5.599, 2.217, 14.021], [4.3, 8.529, 14.42], [9.136, 8.978, 17.436], [3.192, 0.344, 13.292]]}, "structure_after_r2SCAN": {"cell_angstrom": [10.5, 10.5, 29.0], "elements": "O O Si O O O O O O Si Si O Si Si Si O O O Si O O O Si O O O Si Si O O Si O O O Si O Si O O Si O O O O O Si O Si O Si Si O O Si Si Si O O O O O Si O O O O Si Si O O O O Hf Hf O Hf O O Hf O Hf O O Hf Hf O Hf O Hf O O O O O O Hf O O O O O Hf O Hf O O Hf Hf O O Hf O O O O O O O O O Hf O O O O Hf O O Hf Hf Hf O O Hf O Hf Hf O O O O O Hf O Ce O Sr O O O Ce Ce O Ce O O Sr Sr O O Sr O O O", "tags": "10000100011111010100010000011110100100011101110110011100100100010010101011121212111122212122221111112211112121212221212212112212111122222222112211111111111111111111", "positions_angstrom": [[5.05, 4.072, 10.055], [2.27, 1.735, 8.319], [4.449, 5.534, 6.121], [8.019, 7.15, 5.129], [8.524, 3.012, 6.353], [9.993, 5.356, 10.285], [5.318, 6.712, 5.38], [0.569, 9.319, 8.569], [6.514, 10.289, 7.619], [2.996, 0.81, 9.45], [2.408, 6.972, 12.289], [5.967, 8.751, 9.777], [10.065, 2.033, 13.4], [2.476, 1.494, 12.279], [6.81, 8.898, 8.436], [8.482, 4.547, 15.404], [5.598, 1.404, 5.756], [8.335, 9.125, 9.065], [6.651, 0.181, 6.021], [6.735, 7.722, 7.326], [9.37, 0.597, 7.772], [3.663, 2.627, 11.997], [8.494, 4.187, 7.466], [1.124, 5.967, 8.244], [9.398, 8.479, 6.82], [2.342, 7.92, 7.098], [1.857, 1.486, 6.731], [10.25, 3.725, 9.99], [4.449, 1.397, 9.829], [3.697, 6.08, 12.621], [8.456, 4.755, 13.777], [7.057, 4.287, 8.166], [8.804, 9.014, 14.047], [2.818, 5.676, 6.027], [5.484, 4.293, 8.511], [10.058, 1.69, 15.026], [4.62, 2.615, 6.254], [8.17, 0.663, 5.584], [8.886, 5.684, 7.05], [6.187, 8.827, 11.408], [2.735, 8.549, 12.106], [9.165, 6.142, 13.436], [1.88, 10.378, 6.499], [5.011, 9.754, 11.992], [9.781, 2.535, 10.865], [1.058, 5.6, 9.828], [4.791, 5.529, 7.716], [4.865, 2.614, 10.844], [6.852, 4.681, 13.37], [1.972, 9.331, 7.732], [1.638, 6.504, 6.778], [6.253, 2.26, 11.516], [9.202, 0.813, 12.716], [8.102, 10.209, 13.242], [9.27, 1.555, 6.449], [6.573, 7.714, 5.707], [1.819, 6.579, 10.819], [0.367, 1.914, 6.172], [4.869, 4.063, 5.521], [7.557, 9.678, 11.751], [4.868, 2.918, 7.855], [9.285, 6.987, 6.167], [3.149, 9.836, 8.724], [6.234, 7.383, 12.051], [9.59, 3.572, 8.494], [6.321, 9.27, 5.234], [3.779, 9.399, 13.002], [9.541, 9.507, 8.076], [2.14, 0.815, 10.826], [3.066, 2.214, 5.934], [1.399, 3.99, 9.898], [0.346, 6.641, 5.776], [4.97, 7.324, 19.096], [8.144, 5.014, 19.464], [3.296, 6.081, 19.955], [3.09, 1.051, 22.053], [6.664, 3.537, 19.645], [8.339, 10.143, 21.575], [4.895, 10.561, 19.264], [6.588, 7.738, 23.588], [10.439, 10.643, 16.43], [6.714, 6.916, 14.972], [6.222, 8.908, 19.385], [10.186, 7.579, 14.393], [10.089, 6.299, 22.065], [3.085, 4.925, 23.538], [8.343, 3.634, 23.161], [1.142, 10.328, 18.084], [4.841, 8.886, 23.159], [6.477, 6.13, 19.993], [1.341, 7.415, 21.772], [4.838, 2.17, 21.768], [4.84, 7.417, 21.77], [3.087, 10.175, 23.521], [10.176, 1.009, 19.995], [6.782, 2.219, 17.948], [4.798, 5.025, 18.066], [1.402, 7.373, 18.467], [3.587, 8.86, 19.253], [1.686, 4.888, 17.191], [10.088, 7.737, 23.587], [3.09, 6.298, 22.065], [5.969, 0.309, 17.545], [1.257, 1.909, 19.134], [6.661, 0.96, 19.948], [0.079, 3.639, 18.943], [6.588, 6.301, 22.062], [4.67, 3.98, 19.706], [10.093, 2.484, 23.581], [9.307, 3.458, 13.27], [8.34, 8.889, 23.16], [8.69, 1.265, 17.586], [8.344, 4.893, 21.582], [1.344, 2.169, 21.763], [1.335, 10.141, 21.574], [5.066, 7.463, 17.186], [6.592, 10.181, 23.531], [5.996, 3.14, 16.356], [4.845, 10.142, 21.575], [10.094, 4.927, 23.539], [1.569, 9.18, 19.59], [3.089, 2.481, 23.588], [4.717, 2.22, 18.606], [2.874, 0.758, 19.922], [4.835, 4.891, 21.582], [4.839, 3.634, 23.163], [10.038, 6.011, 19.774], [6.59, 4.928, 23.533], [9.853, 7.438, 17.958], [5.495, 6.231, 13.5], [1.487, 5.263, 19.189], [2.642, 3.512, 19.416], [8.338, 7.418, 21.77], [10.091, 1.05, 22.055], [6.589, 2.487, 23.584], [1.34, 8.885, 23.159], [6.589, 1.052, 22.056], [3.092, 7.735, 23.591], [10.089, 10.179, 23.53], [8.341, 2.169, 21.768], [10.014, 8.736, 19.639], [8.182, 3.872, 17.786], [1.342, 3.634, 23.161], [1.34, 4.89, 21.58], [3.562, 3.485, 16.604], [1.125, 2.086, 12.933], [6.374, 9.159, 15.814], [1.122, 2.048, 17.106], [3.484, 2.47, 15.052], [1.391, 6.93, 13.566], [10.07, 3.595, 16.713], [6.487, 5.46, 16.451], [8.102, 6.458, 17.998], [8.346, 10.116, 19.229], [0.742, 9.227, 15.39], [10.32, 6.709, 16.142], [2.769, 7.236, 15.963], [8.02, 1.223, 10.335], [4.595, 5.3, 15.226], [6.949, 0.345, 14.131], [5.692, 2.366, 13.914], [4.279, 8.55, 14.287], [9.097, 9.175, 17.19], [3.113, 0.367, 13.277]]}, "run_times": ["melt and quench of 2 cells with the learned potential PET-MAD, 64 runs (164 atoms): 2,319 to 6,924 s each on 4 vCPUs (AMD EPYC, Intel Xeon).", "r²SCAN relaxation, 128 runs (164 atoms): 512 to 8,379 s each on 16 vCPUs (AMD EPYC, Intel Xeon).", "HSE06 single point, 4 runs (164 atoms): 915 to 1,430 s each on 16 vCPUs (Intel Xeon)."]}